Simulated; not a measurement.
{"formula": "Cu2AuAl2", "space_group": "C2/m", "property": "Bader charges", "method": {"name": "r²SCAN, with Bader's analysis of the density", "program": "our DFT code", "known_error": "In our tests on over 100 crystals, our DFT code's and VASP's mean charges of an element differed by 0.01 e in the median, and by about 0.3 e at most, in perchlorates, where our DFT code's match a calculation with all the electrons."}, "notes": ["A Bader charge is not an oxidation state: in a salt it's usually smaller, and in an alloy it also counts how the atoms share the space.", "Our own script averages the atoms' charges, and gives any maximum of the density on a bond between two like atoms of a non-metal or metalloid to those atoms.", "Electrons between the atoms, as in an electride, count as an atom's unless the density has a maximum there.", "The values leave out spin–orbit coupling."], "caution": "The crystal's structure or ground state is in some doubt; see the notes after the results.", "values": {"mean_charges_e": {"Cu": -0.59, "Au": -2.02, "Al": 1.6}, "mean_basin_volumes_Å3": {"Cu": 14.5, "Au": 24.9, "Al": 7.7}}, "structure": {"cell": {"a": 8.507, "b": 3.49, "c": 6.432, "beta": 133.43}, "sites": [["Cu", "4i", 0.19, 0, 0.5859], ["Au", "2a", 0, 0, 0], ["Al", "4i", 0.4121, 0, 0.2237]], "relaxed_in": "r²SCAN", "starting_structure": "a calculated one from the Alexandria database"}, "ground_state": {"method": "r²SCAN", "program": "our DFT code", "energy_above_hull_meV_per_atom": 72, "magnetic_order": "none"}, "notes_on_the_results": {"notes": ["The remaining notes are on the crystal's structure and ground state.", "The crystal's relaxation moved far from the starting structure."]}, "run_times": {"this_property": ["Our DFT code, r²SCAN single point with Bader charges (5 atoms, 1,296 k-points): 48 s on 4 vCPUs (Intel Xeon)."]}}